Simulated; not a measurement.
{"formula": "Ca6MgAg", "space_group": "I4/mmm", "property": "optical response and colour of a metal", "method": {"name": "r²SCAN", "program": "dft", "known_error": "In our tests on 21 metals, its reflectance near 633 nm missed the measured one by 4 percentage points in the median, but by 19 to 28 in copper, TiN and AuAl₂, and in an earlier test by 38 in VN."}, "notes": ["The spectrum is that of independent particles, without local fields or spin–orbit coupling. The free electrons' damping isn't calculated, but taken as 0.1 eV. The transitions between bands are smeared by 0.1 eV, and their lifetimes, which would smooth peaks and dips, are left out.", "A reflectance is a flat surface's at normal incidence, and the colour is that of its mirror reflection in daylight. They and ε are means over polarisations. The film is free-standing and has that mean ε, and the sunlight is AM1.5G. The sphere is far smaller than the wavelength, and a value for a range is a mean over photon energy.", "The lowest plasmon is taken as the first energy at which ε₁ rises through zero with an ε₂ under 2, or under 5 if that zero is sharp. The strongest peak of energy loss can lie far higher. Over 8 eV ε₁ often grazes zero, so the plasmon can be many eV wide, and another zero could have counted. Its energy hasn't been tested against measurement."], "structure": {"cell": {"a": 5.43, "c": 19.262}, "sites": [["Ca", "4e", 0, 0, 0.2475], ["Ca", "8g", 0, 0.5, 0.0984], ["Mg", "2a", 0, 0, 0], ["Ag", "2b", 0, 0, 0.5]], "relaxed_in": "r²SCAN", "starting_structure": "a calculated one from the Alexandria database"}, "values": {"unscreened_plasma_energy_of_free_electrons_eV": 4.13, "polarisation_of_plasmon_and_onset": "none, as they are those of the mean ε", "lowest_plasmon_eV": 9.27, "interband_onset_eV": null, "reflectance_percent": {"450 nm": 54, "550 nm": 67, "633 nm": 76, "650 nm": 78}, "permittivity_at_633_nm": {"ε1": -7.9, "ε2": 3.8}, "interband_ε2": {"0.5 eV": 43, "0.75 eV": 22, "1 eV": 14, "1.25 eV": 14, "1.5 eV": 6.9, "2 eV": 3.5, "3 eV": 2.8, "5 eV": 2.8}, "plasmonic_quality_−ε1/ε2_at_633_nm": 2.1, "colour_CIELAB": {"L*": 86, "a*": 2, "b*": 12, "C*": 12}, "sunlight_absorbed_by_an_opaque_piece_percent": 26, "daylight_through_a_10_nm_film_percent": 63, "width_of_hyperbolic_range_eV": 0.0, "absorption_of_a_small_sphere_in_water_um2_per_um3": {"400 to 700 nm": 65, "700 to 1350 nm": 4.7}, "mean_interband_ε2_from_800_to_2500_nm": 17}, "ground_state": {"method": "r²SCAN", "program": "dft", "energy_above_hull_meV_per_atom": 53, "magnetic_order": "none"}, "notes_on_the_results": {"notes": ["The mean ε₁ first rises through zero at 4.43 eV, but with an ε₂ of 2.0 that is too damped to count as a plasmon. With such a loss a zero counts only if its width is under a fifth of its energy, and this one's width is 2.63 eV. The lowest zero that is sharp, or has little loss, is the plasmon at 9.27 eV. By axis, the lowest plasmons are: none under 8 eV (a zero at 4.52 eV is too damped) across c and 4.37 eV along c.", "Up to 8 eV, the mean ε₂ of the transitions between bands has a local peak of 3.5 at 5.7 eV. It is already over 1 at 0.3 eV, the lowest energy that is looked at, so no onset is given. A clear window, in which it stays under 1 just above the plasmon, is looked for only where the plasmon lies under 5 eV.", "At 633 nm, depending on the polarisation, it reflects 77% across c and 75% along c, a contrast of 2 points.", "Between 0.5 and 5 eV, a small sphere of it in water absorbs with its most prominent peak at 3.20 eV, where its cross-section for each volume is 99 μm² per μm³ and ε is −2.3 + 2.5i for the polarisation that absorbs most. The sphere's plasmon needs ε₁ near −3.5 and a small ε₂.", "From 4.90 eV to 5.04 eV, ε₁ is negative for one polarisation and positive for another, and that is the widest of several such stretches. But to count as hyperbolic it has to be larger in size than ε₂ in both, and no such range is 0.05 eV wide. Within that stretch it comes nearest at 4.96 eV, where ε is −0.05 + 2.5i across c and 0.78 + 3.5i along c."]}, "run_times": {"this_property": ["r²SCAN single point with independent-particle optics (8 atoms, 243 k-points, 152 bands, k·p interpolation between the k-points): 65 s on 4 vCPUs (AMD EPYC)."]}}